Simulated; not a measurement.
{"formula": "La3GaO6", "space_group": "Cmc2_1", "property": "point defect", "of": {"defect": "Mg on Ga's site"}, "method": {"name": "HSE06 supercell at one k-point, with the atoms held where r²SCAN left them after a search in PBEsol, and corrected for its size", "program": "VASP 6.6.1, with our DFT code for the band gap and the permittivities, and pydefect 0.10.1 for the correction", "known_error": "Only two deep acceptors' levels were checked, which were 0.06 and 0.13 eV deeper than measured."}, "notes": ["Charges from +1 to −1 were calculated, in a supercell of 60 atoms whose images lie 9.5 Å apart. There, at one mean-value k-point, away from Γ, VASP relaxed ten defect structures with PBEsol, and then, with r²SCAN, the best at each charge that the defect held. A relaxation stops, often at its first step in the second functional, once it is predicted to gain under 4 meV more in the first or 8 meV in the second, and that gain is counted. One that runs out of steps may have up to 50 meV left. The size correction (after Kumagai and Oba) uses a static permittivity of 16.4 to 18.5 by axis.", "Only the nearest neighbours are listed, so longer bonds may be left out.", "The remaining notes are on the crystal's structure and ground state.", "The gap in r²SCAN is typically 20 to 30% too narrow, by our tests."], "caution": "Some of these results are doubtful; see the notes after them.", "values": {"host_band_gap_eV": 5.48, "stable_charges": [0, -1], "transition_levels": [{"charges": "0/-1", "above_valence_band_eV": 0.95, "below_conduction_band_eV": 4.53}]}, "structure": {"cell": {"a": 9.404, "b": 11.829, "c": 5.684}, "sites": [["La", "4a", 0, 0.1053, 0], ["La", "8b", 0.1937, 0.3929, 0.0375], ["Ga", "4a", 0, 0.3085, 0.5752], ["O", "4a", 0, 0.286, 0.2537], ["O", "4a", 0, 0.4547, 0.6992], ["O", "8b", 0.1516, 0.2402, 0.7365], ["O", "8b", 0.159, 0.0114, 0.2719]], "relaxed_in": "r²SCAN", "starting_structure": "a calculated one from the Materials Project"}, "ground_state": {"method": "r²SCAN", "program": "our DFT code", "energy_above_hull_meV_per_atom": 0, "magnetic_order": "none"}, "notes_on_the_results": {"notes": ["VASP then ran HSE06 on two of the defect's structures and on the perfect cell, with the atoms held. Those are the states that were stable in r²SCAN or might become so, and the hybrid hasn't tested any other charge. The valence-band top is the perfect cell's highest level, moved by r²SCAN's step from its k-point to the true top, and the gap of 5.5 eV is HSE06's by our DFT code.", "As the Fermi level rises through the gap, the defect's charge goes from 0 to −1. (0/−1) lies 0.95 eV above the valence-band top and 4.53 eV below the conduction-band bottom. No positive state was found to be stable in the gap.", "Counting from the valence-band top, the study from r²SCAN's energies, in the same gap, has (0/−1) at 1.00 eV.", "At a charge of −1, it has 4 O at 1.97 Å, where Ga had 4 O at 1.85 to 1.88 Å. At a charge of 0, with one unpaired electron and 91% of the atoms' spin on two O, it has 4 O at 1.93 to 2.09 Å, where Ga had 4 O at 1.85 to 1.88 Å.", "Much of the conduction-band bottom lies on La, whose 4f levels r²SCAN misplaces, so the defect's levels are less sure than usual.", "HSE06 often makes so wide a gap too narrow, by a few tenths of an eV or, in the widest, by over 2 eV, so levels may lie further from one edge or both than is given, and one just inside the true gap may be missed."]}, "run_times": {"this_property": ["Our DFT code, r²SCAN single point (20 atoms, 32 k-points): 17 s on 4 vCPUs (AMD EPYC).", "Our DFT code, HSE06 single point with band energies (20 atoms, 16 k-points, bands at 1 k-point): 1.8 min on 16 vCPUs (AMD EPYC).", "Our DFT code, r²SCAN single point with band energies (20 atoms, 54 k-points, bands at 4 k-points): 24 s on 4 vCPUs (AMD EPYC).", "Our DFT code, r²SCAN DFPT Γ-point phonons, permittivity and Born charges with their ground state (20 atoms, 32 k-points, further k-points of its own for the field's response): 55 s on 16 vCPUs (AMD EPYC).", "pydefect, finite-size charge corrections, 10 runs: 2 to 3 s each on 4 vCPUs, summing to 23 s.", "Its runs, timed or not, include those on the perfect crystal, and the semilocal search for the defect's structures."]}}